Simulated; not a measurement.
{"formula": "CsHoZnTe3", "space_group": "Cmcm", "property": "orbital make-up of the electronic states", "method": {"name": "r²SCAN+rVV10, with Löwdin's projections of the states", "program": "our DFT code", "known_error": "In our tests on 61 crystals, our DFT code and VASP agreed within 0.05 eV on a centre and 1 point on a share nine times in ten, but another choice of orbitals often changes a share by 10 to 60% of itself, and typically moves a centre by 0.1 eV, or by 0.3 for an early metal's d and 0.7 for a metal's p."}, "notes": ["Our DFT code projects the states on free atoms' orbitals, made orthogonal by Löwdin's method, and our own script averages over energy, so counts and shares are approximate.", "A shell's centre is the mean energy of the middle 80% of its filled states, over all its element's atoms, and its marks are the means around their 10% and 90% points. Its count includes its share of the bonds, so a formally empty shell has one too.", "In our tests against measurement (in arXiv:1505.05245 and arXiv:2007.11150), r²SCAN put the d states of Zn and Cd 1.6 to 3.2 eV too high.", "Energies are from the valence-band top, and states are counted down to −17 eV. A shell may have gaps between its marks, so its centre is a mean and needn't be a level. Weight in a distant band can pull a mark far out, and the centre too.", "The shares of the highest filled and the lowest empty state are means over any states that are degenerate with them. Those within 0.3 eV can differ, since a flatter band nearby can outweigh that state.", "The rest of the states lies in shells that aren't named, such as most elements' outer s, or in no orbital, as between the atoms. Most metals' empty p shells aren't projected on, so their neighbours' counts and shares take in part of that weight.", "The empty d shell of Cs isn't projected on, so the other atoms' shares take in part of that weight.", "The d shell of Ho is wide enough to take in part of the neighbours' states, so its weight in the filled states can be too high.", "These states are calculated without spin–orbit coupling, which would split Cs 5p and Te 5p.", "The remaining notes are on the crystal's structure and ground state.", "Ho is calculated as trivalent, with its 4f electrons held in the core, so their moment and levels are left out. Its PAW file is pslibrary's, regenerated with an added f projector that was set by agreement with VASP.", "The gap in r²SCAN+rVV10 is typically 20 to 30% too narrow, by our tests.", "With spin–orbit coupling a gap in r²SCAN+rVV10 is usually too narrow, so it needn't be nearer the real one than the gap without.", "The ground state's values with spin–orbit coupling are our DFT code's without it, plus the changes that VASP finds in r²SCAN, since our DFT code can't add it with our PAW files that hold 4f electrons in the core."], "caution": "The crystal's structure or ground state is in some doubt; see the notes after the results.", "values": {"filled_shells": {"Cs 5p": {"electrons_per_atom": 6.0, "centre_eV": -8.6, "lower_mark_eV": -8.8, "upper_mark_eV": -8.5}, "Ho 5d": {"electrons_per_atom": 1.9, "centre_eV": null, "lower_mark_eV": null, "upper_mark_eV": -1.3}, "Zn 3d": {"electrons_per_atom": 10.0, "centre_eV": -6.99, "lower_mark_eV": -7.1, "upper_mark_eV": -6.9}, "Te 5s": {"electrons_per_atom": 1.8, "centre_eV": -10.66, "lower_mark_eV": -11.3, "upper_mark_eV": -8.3}, "Te 5p": {"electrons_per_atom": 4.9, "centre_eV": -1.97, "lower_mark_eV": -3.9, "upper_mark_eV": -0.8}}, "shares_within_0.3_eV_of_the_valence_band_top_percent": {"Te 5p": 95, "Ho 5d": 2, "Zn 3d": 1, "the rest": 2}, "shares_within_0.3_eV_of_the_conduction_band_bottom_percent": {"Ho 5d": 62, "Te 5p": 10, "Te 5s": 1, "the rest": 28}, "shares_of_the_highest_filled_state_percent": {"Te 5p": 98, "Zn 3d": 1, "the rest": 1}, "shares_of_the_lowest_empty_state_percent": {"Ho 5d": 65, "Te 5p": 7, "the rest": 28}}, "structure": {"cell": {"a": 4.364, "b": 16.744, "c": 11.568}, "sites": [["Cs", "4c", 0, 0.2554, 0.25], ["Ho", "4a", 0, 0, 0], ["Zn", "4c", 0, 0.5402, 0.25], ["Te", "4c", 0, 0.9419, 0.25], ["Te", "8f", 0, 0.3775, 0.5562]], "relaxed_in": "r²SCAN+rVV10", "starting_structure": "a measured one from the Crystallography Open Database"}, "ground_state": {"method": "r²SCAN+rVV10", "program": "our DFT code", "energy_above_hull_meV_per_atom": 0, "magnetic_order_without_4f_moments": "none"}, "notes_on_the_results": {"notes": ["Part of Ho 5d lies far down, among the s bands, which pull its lower mark down to −9.6 eV, and can pull its centre too, which comes out at −2.89 eV, so neither is given as a value.", "The highest energy at which Cs 5p holds most of the states is −8.42 eV, and the next band begins 1.30 eV above that.", "The remaining notes are on the crystal's structure and ground state.", "The ground state's band edges weren't searched for again with spin–orbit coupling, so its gap with that may be too wide."]}, "run_times": {"this_property": ["Our DFT code, r²SCAN+rVV10 single point with density of states (12 atoms, 108 k-points, 845-point k-mesh for the density of states): 45 s on 16 vCPUs (AMD EPYC)."]}}